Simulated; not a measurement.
{"formula": "BiGa2S4", "space_group": "P4/nnc", "property": "point defect", "of": {"defect": "S vacancy"}, "method": {"name": "HSE06 supercell at one k-point, with the atoms held where r²SCAN left them after a search in PBEsol, and corrected for its size", "program": "VASP 6.6.1, with our DFT code for the band gap and the permittivities, and pydefect 0.10.1 for the correction", "known_error": "Seven anion vacancies' levels were 0.5 eV from measured ones on average."}, "notes": ["Charges from +2 to −2 were calculated, in a supercell of 56 atoms whose images lie 10.7 Å apart. There, at one mean-value k-point, away from Γ, VASP relaxed 16 defect structures with PBEsol, and then, with r²SCAN, the best at each charge that the defect held. A relaxation stops, often at its first step in the second functional, once it is predicted to gain under 4 meV more in the first or 8 meV in the second, and that gain is counted. One that runs out of steps may have up to 50 meV left. The size correction (after Kumagai and Oba) uses a static permittivity of 9.1 to 17.3 by axis.", "Only the nearest neighbours are listed, so longer bonds may be left out.", "In such a compound of Bi, HSE06's gap may be too wide as well as too narrow, and the levels' depths err with it.", "The remaining notes are on the crystal's structure and ground state.", "Without spin–orbit coupling, the gap in r²SCAN of a compound of Pb, Bi or Po can be far wider than the real one, as it is in PbTe and Bi₂Te₃.", "With spin–orbit coupling a gap in r²SCAN is usually too narrow, so it needn't be nearer the real one than the gap without."], "caution": "Some of these results are doubtful; see the notes after them.", "structure": {"origin_choice": 2, "cell": {"a": 7.594, "c": 12.113}, "sites": [["Bi", "4e", 0.25, 0.25, 0.1201], ["Ga", "4c", 0.25, 0.75, 0.75], ["Ga", "4d", 0.25, 0.75, 0], ["S", "16k", 0.0891, 0.5903, 0.6252]], "relaxed_in": "r²SCAN", "starting_structure": "a calculated one from the Materials Project"}, "values": {"host_band_gap_eV": 3.3, "stable_charges": null, "transition_levels": [{"charges": "+2/0", "above_valence_band_eV": 1.44, "below_conduction_band_eV": 1.86}, {"charges": "0/-2", "above_valence_band_eV": 2.33, "below_conduction_band_eV": 0.97}]}, "ground_state": {"method": "r²SCAN", "program": "our DFT code", "energy_above_hull_meV_per_atom": 0, "magnetic_order": "none"}, "notes_on_the_results": {"notes": ["VASP then ran HSE06 on five of the defect's structures and on the perfect cell, with the atoms held. Those are the states that were stable in r²SCAN or might become so, and the hybrid hasn't tested any other charge. The valence-band top is the perfect cell's highest level, moved by r²SCAN's step from its k-point to the true top, and the gap of 3.3 eV is HSE06's by our DFT code. These values leave out spin–orbit coupling, which narrows the ground state's gap by 0.84 eV.", "The study in r²SCAN has these doubts. A separate search, for the crystal's doping limits, found this defect lower, with a formation energy at the valence-band top of 12.26 eV at a charge of −4. So which charges are stable isn't settled, nor is any level or energy that this undercuts. The hybrid ran only on its structures, so a level beside a charge of −4 isn't settled here either.", "As the Fermi level rises through the gap, the defect's charge seems to go from +2 to 0, then −2. (+2/0) lies 1.44 eV above the valence-band top and 1.86 eV below the conduction-band bottom. It takes more than one electron at once (negative U), and there the charge +1 lies 0.30 eV higher. (0/−2) lies 2.33 eV above the valence-band top and 0.97 eV below the conduction-band bottom. It takes more than one electron at once, but there the charge −1 lies 0.06 eV higher, so near that a negative U isn't shown.", "Counting from the valence-band top, the study from r²SCAN's energies, in the same gap, has (+2/0) at 1.33 eV; (0/−2) at 2.26 eV.", "At a charge of 0, one Ga atom nearby moves 1.3 Å away from the site, and then has 4 S at 2.19 to 2.59 Å, while one other Ga atom moves 0.7 Å towards the site. At a charge of −2, its 2 nearest Ga (at first 2.29 Å away) move by 0.1 to 0.4 Å inwards. At a charge of +2, one Ga atom nearby moves 1.3 Å away from the site, and then has 4 S at 2.23 to 2.60 Å, while one other Ga atom moves 1.2 Å away from the site."]}, "run_times": {"this_property": ["Our DFT code, r²SCAN single point (28 atoms, 18 k-points): 13 s on 4 vCPUs (Intel Xeon 6975P-C).", "Our DFT code, HSE06 single point with band energies (28 atoms, 18 k-points, bands at 4 k-points): 2.9 min on 32 vCPUs (AMD EPYC).", "Our DFT code, r²SCAN single point with band energies (28 atoms, 32 k-points, bands at 4 k-points): 20 s on 4 vCPUs (Intel Xeon 6975P-C).", "Our DFT code, r²SCAN DFPT Γ-point phonons, permittivity and Born charges with their ground state (28 atoms, 18 k-points, further k-points of its own for the field's response): 98 s on 16 vCPUs (AMD EPYC).", "pydefect, finite-size charge corrections, 20 runs: 2 to 4 s each on 4 vCPUs, summing to 51 s.", "Its runs, timed or not, include those on the perfect crystal, and the semilocal search for the defect's structures."]}}